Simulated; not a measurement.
{"formula": "ScHCl", "space_group": "R-3m", "property": "electric field gradients and quadrupole couplings", "method": {"name": "r²SCAN+rVV10", "program": "dft", "known_error": "In our tests on 74 crystals, 83 quadrupole couplings of various elements lay typically 10% from the measured ones, and within 25% four times in five, though small ones can be far off."}, "notes": ["The gradients are for atoms at rest. Vzz is the tensor's principal value of largest size. A coupling is the size of eQVzz/h, for the isotope's tabulated quadrupole moment Q (Stone, IAEA, INDC(NDS)-0833, 2021).", "Our tests had no ²H."], "caution": "Some of these results are doubtful; see the notes after them.", "values": {"sites": {"Sc": {"Vzz_1e21_V_per_m2": -0.43, "asymmetry": 0.0, "isotope": "45Sc", "quadrupole_coupling_size_MHz": 2.27, "highest_NQR_line_MHz": 0.487}, "H": {"Vzz_1e21_V_per_m2": 0.1, "asymmetry": 0.0, "isotope": "2H", "quadrupole_coupling_size_MHz": 0.0071, "highest_NQR_line_MHz": 0.0053}, "Cl": {"Vzz_1e21_V_per_m2": 0.6, "asymmetry": 0.0, "Vzz_axis": "along c", "isotope": "35Cl", "quadrupole_coupling_size_MHz": 1.18, "highest_NQR_line_MHz": 0.589}}}, "structure": {"cell": {"a": 3.474, "c": 26.338}, "sites": [["Sc", "6c", 0, 0, 0.119], ["H", "6c", 0, 0, 0.195], ["Cl", "6c", 0, 0, 0.3912]], "relaxed_in": "r²SCAN+rVV10", "starting_structure": "a calculated one from the Materials Project"}, "ground_state": {"method": "r²SCAN+rVV10", "program": "dft", "energy_above_hull_meV_per_atom": 0, "magnetic_order": "none"}, "notes_on_the_results": {"notes": ["By Löwdin's projections, Cl's p orbital along the axis of Vzz holds 1.81 electrons, and the two across it 1.81 each on average. These counts move charge from anions to cations, so they compare only between sites with like neighbours, and to about 0.03 electron. In our tests an imbalance of under 0.2 electron followed the gradient poorly.", "At Sc and H, a coarser mesh of k-points may change the gradient by up to a quarter, or by 0.04 × 10²¹ V/m² where it is small."]}, "run_times": {"this_property": ["r²SCAN+rVV10 single point with electric field gradients, 2 runs (6 atoms): 6 s (2,700 k-points) and 8 s (5,488 k-points) on 16 vCPUs (AMD EPYC).", "r²SCAN+rVV10 single point (6 atoms, 1,058 k-points): 13 s on 4 vCPUs (AMD EPYC).", "Together these used 4.6 vCPU-minutes."]}}